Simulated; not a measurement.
{"formula": "LaMg5Cu2", "space_group": "Immm", "property": "plasma frequency and Fermi velocity", "method": {"name": "r²SCAN", "program": "The DFT code and BoltzTraP2 26.3.1", "known_error": "In our tests on 28 metals, its plasma frequencies missed the measured ones by 13% in the median and were mostly too high, most of all in the magnets Fe and FeSn, at 1.7 and 2.6 times the measured."}, "notes": ["BoltzTraP2 interpolated the bands from 1362 irreducible k-points. The sums over the Fermi surface are at 300 K, without spin–orbit coupling. The plasma frequency is Drude's, unscreened. All electrons are taken to have one mean free path λ, which isn't calculated. Correlations that make electrons heavier are left out."], "structure": {"cell": {"a": 4.218, "b": 8.088, "c": 10.203}, "sites": [["La", "2a", 0, 0, 0], ["Mg", "2d", 0.5, 0, 0.5], ["Mg", "8l", 0, 0.1877, 0.3408], ["Cu", "4j", 0.5, 0, 0.2391]], "relaxed_in": "r²SCAN", "starting_structure": "a calculated one from the Alexandria database"}, "values": {"plasma_frequency_eV": 5.08, "rms_fermi_velocity_1e5_m_per_s": 6.14, "resistivity_times_mean_free_path_1e-16_ohm_m2": 12.6, "lowest_plasma_frequency_eV": 4.35, "highest_plasma_frequency_eV": 5.71, "resistivity_times_mean_free_path_along_best_axis_1e-16_ohm_m2": 9.7, "resistivity_times_mean_free_path_along_worst_axis_1e-16_ohm_m2": 17.2}, "ground_state": {"method": "r²SCAN", "program": "dft", "energy_above_hull_meV_per_atom": 25, "magnetic_order": "none"}, "notes_on_the_results": {"notes": ["The plasma frequency is 5.71 eV along a, 5.09 along c and 4.35 along b, with a root mean square of 5.08. On their own k-mesh, these sums have 0.57 states per eV and atom at the Fermi level.", "The resistivity times λ is 9.70 × 10⁻¹⁶ Ω m² along a, 12.9 along c and 17.2 along b, with a harmonic mean of 12.6."]}, "run_times": {"this_property": ["r²SCAN single point with band energies (8 atoms, 288 k-points, bands at 78 k-points): 16 s on 4 vCPUs (AMD EPYC).", "r²SCAN single point with band energies, 6 runs (8 atoms, 288 k-points): from 9 s (bands at 192 k-points) to 38 s (bands at 1,362 k-points) on 16 vCPUs (AMD EPYC), summing to 1.7 min.", "BoltzTraP2, band interpolation and Boltzmann transport, 4 runs (8 atoms, 6 bands): from 10 s (192 irreducible k-points) to 16 s (1,362 irreducible k-points) on 4 vCPUs (AMD EPYC), summing to 51 s.", "Together these used 31 vCPU-minutes."]}}